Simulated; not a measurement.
{"material": "amorphous SiO₂/largely crystalline HfO₂ with an oxide layer of B, at 10.9×10¹⁴ cations/cm²", "family": "thinner and thicker dipole layers between amorphous silica and largely crystalline hafnia", "design": {"dopant": "B", "codopant": null, "share": 50, "cations": 12}, "added_cations_1e14_per_cm2": {"B": 10.88}, "method": "Learned potentials made this structure. NEP89 quenched the two films, and PET-MAD relaxed them, and then, with every mass set to 25 u, melted the middle of the stack at 5000 K, held it at 3200 K for 4.5 ps, cooled it to 1400 K in 9 ps and then to 100 K, and relaxed it. r²SCAN at 500 eV (PAW, Γ point, dipole correction) then relaxed it for up to 12 steps, towards 0.12 eV/Å. Atoms tagged 0 stayed where the potentials put them, and those tagged 2 moved as one body. The undoped stacks' and crystalline oxides' values were calculated beforehand in the DFT code, with the same PAW files. A threshold shift is the vacuum step of a blank, which is the same stack with a layer of HfO₂, less this stack's. The blank's layer has as many cations as this one. What HSE06 adds to the blank is taken from a blank with eight. No cell was tested for whether bonds still join the silica to the hafnia.", "check_against_measurements": "At this dose the method failed its check. With La, Al and Y, mean shifts from the blank were 0.37 V off, where predicting no shift gives 0.29, though the three came out in the measured order. From the stack with no layer, which wasn't the check's zero, they were 0.20 V off. The measured values were interpolated or scaled from other doses, and the other elements and quantities are unchecked at this one. No measured shift was compared for B.", "limits": "There is no silicon channel, gate metal or fixed charge, and the layer was put at the interface by hand. The potentials have no explicit long-range electrostatics. PET-MAD's energies favour large dipoles more than r²SCAN's do, so it probably exaggerates differences between layers. The slab's free faces can set its gap. The melt's height is fixed by an assumed volume for each oxide, which the added thickness mostly repeats.", "note": "This is one small glass. Its step scatters from glass to glass by 0.6 to 1.2 V, depending on the layer, so only the mean of many is a prediction. A state's shares are as the DFT code divides it among the atoms, and another division would give other shares.", "zero_of_the_shifts": "The blank only adds HfO₂ to HfO₂, which should shift nothing, yet its vacuum step lies 0.41 ± 0.05 V from that of the stack with no layer, for an unknown cause. So the zero of these shifts is unsure by about that much, and those from the blank were mostly more negative than the measured ones. This layer's mean shift is negative from the blank and positive from the stack with no layer, so the calculation doesn't show which way it moves a threshold.", "threshold_shift_of_all_cells_V": {"mean": -0.184, "standard_error": 0.105, "cells": 127, "mean_from_the_stack_with_no_layer": 0.22}, "r2SCAN": {"vacuum_step_hafnia_less_silica_eV": 3.14, "slab_gap_eV": 0.217, "highest_filled_state_shares": {"O": 0.95, "Si": 0.0, "Hf": 0.05, "B": 0.0}, "lowest_empty_state_shares": {"O": 0.53, "Si": 0.46, "Hf": 0.0, "B": 0.01}, "threshold_shift_V": -4.999, "largest_force_left_eV_per_angstrom": 0.145, "dopants": {"B": {"effective_coordination_number": 2.83, "oxygen_bond_angstrom": 1.353, "share_of_its_oxygens_on_Si": 0.19, "share_of_its_oxygens_on_Hf": 0.59}}, "Si_O_Si_bridges": 45, "oxygens_on_one_Si": 5, "O_O_bonds": 0}, "structure_from_the_learned_potentials": {"cell_angstrom": [10.5, 10.5, 30.0], "elements": "O Si O O O O Si O O O Si O O Si O O Si Si Si O O Si O O O Si Si O Si O O O Si O O Si Si O O Si O Si O Si O O O O Si Si O O Si O O Si O O Si O O O O O O O Si O O O Si O O O Hf O O O O O Hf O O Hf O O Hf O O O Hf O O O Hf O O O Hf O Hf O O O O O O O O O O O Hf O O Hf Hf Hf O O Hf O O Hf Hf Hf Hf Hf Hf Hf O O O Hf Hf Hf O O O O O O Hf O B B O O O B O O O B O B B B O O O B O O O O B O B O B B O O", "tags": "010010001011001101110100101100110100100110001000000100100001011101101111112212221112112212212112212111222112122222112122222121222111111121111212111111111111111111111111111111", "positions_angstrom": [[7.891, 5.193, 6.544], [9.284, 1.88, 10.729], [6.822, 0.282, 8.273], [1.609, 0.13, 8.224], [1.886, 1.684, 10.478], [0.536, 1.276, 6.102], [8.693, 3.921, 7.208], [8.406, 7.182, 8.245], [2.41, 9.268, 11.109], [0.491, 7.145, 8.137], [8.902, 4.66, 10.313], [7.815, 1.835, 10.065], [2.058, 3.404, 5.594], [9.74, 7.282, 9.184], [9.616, 6.11, 10.315], [6.932, 8.918, 10.234], [4.563, 2.6, 8.482], [0.869, 8.643, 11.305], [3.791, 4.563, 13.021], [7.399, 4.743, 10.883], [5.439, 8.671, 7.977], [9.182, 10.106, 12.928], [3.94, 5.146, 5.455], [1.858, 6.798, 5.864], [3.118, 4.953, 16.816], [4.308, 0.776, 6.154], [6.115, 5.566, 11.315], [0.052, 9.307, 12.515], [6.03, 9.64, 9.127], [7.02, 7.79, 6.071], [5.044, 9.045, 12.146], [3.829, 0.876, 11.958], [7.302, 1.797, 8.54], [10.289, 8.58, 10.052], [4.41, 7.724, 5.709], [0.564, 7.515, 6.541], [6.59, 8.591, 11.806], [9.622, 7.086, 5.913], [4.414, 2.258, 5.405], [3.217, 2.175, 11.234], [9.255, 0.97, 12.037], [1.221, 1.483, 9.026], [6.127, 2.892, 8.58], [3.434, 6.524, 6.191], [2.963, 5.871, 12.554], [3.928, 3.719, 7.528], [5.436, 10.142, 5.796], [4.317, 1.161, 7.745], [8.194, 6.815, 6.664], [3.628, 3.622, 5.939], [8.135, 2.38, 7.256], [3.346, 7.197, 15.499], [0.884, 2.815, 6.523], [3.536, 6.479, 7.801], [10.171, 1.361, 9.465], [1.424, 10.497, 6.602], [8.848, 4.271, 8.768], [2.868, 0.084, 5.866], [5.616, 8.594, 6.36], [9.655, 3.443, 11.084], [0.703, 9.109, 6.283], [6.568, 6.973, 11.919], [3.031, 3.289, 12.372], [4.664, 10.136, 9.871], [10.112, 3.799, 6.434], [4.05, 2.832, 9.99], [3.778, 5.911, 9.24], [1.507, 2.741, 8.039], [5.196, 5.819, 9.902], [7.806, 9.25, 12.626], [3.929, 9.897, 11.305], [2.521, 5.847, 10.177], [0.881, 8.548, 19.636], [6.397, 10.298, 16.255], [10.096, 0.516, 23.066], [8.349, 9.9, 22.779], [9.841, 0.898, 20.876], [6.597, 9.578, 24.59], [8.347, 7.177, 22.587], [8.344, 1.927, 22.579], [8.163, 4.173, 16.796], [6.362, 3.174, 20.724], [2.066, 3.48, 18.327], [4.846, 8.431, 24.168], [3.16, 5.844, 21.017], [7.704, 1.261, 18.715], [1.345, 8.433, 24.171], [1.345, 4.654, 22.781], [5.67, 8.132, 16.94], [4.845, 9.901, 22.776], [8.345, 3.178, 24.165], [10.102, 3.957, 16.822], [8.346, 4.652, 22.779], [3.253, 8.344, 20.398], [8.303, 7.097, 20.45], [3.097, 1.886, 24.535], [3.1, 7.137, 24.544], [6.729, 0.656, 20.988], [6.596, 5.766, 23.07], [9.327, 7.287, 16.507], [7.268, 9.893, 19.458], [6.336, 8.32, 20.23], [4.843, 4.653, 22.78], [6.592, 7.138, 24.538], [6.595, 1.886, 24.533], [7.93, 3.963, 18.863], [4.998, 2.847, 18.651], [4.842, 7.178, 22.584], [5.3, 0.242, 18.851], [4.843, 1.927, 22.579], [10.092, 1.884, 24.538], [1.345, 9.902, 22.778], [3.095, 0.516, 23.064], [1.342, 7.18, 22.589], [8.822, 8.914, 20.096], [8.181, 2.353, 20.313], [8.347, 8.43, 24.17], [1.454, 6.834, 20.355], [3.094, 9.579, 24.591], [1.342, 1.929, 22.581], [4.844, 3.178, 24.165], [10.097, 9.577, 24.594], [10.093, 7.135, 24.547], [4.751, 7.131, 20.499], [10.095, 5.768, 23.073], [2.324, 9.848, 19.49], [1.344, 3.18, 24.167], [6.597, 0.515, 23.063], [3.094, 5.768, 23.072], [4.976, 1.611, 20.336], [4.744, 6.144, 18.73], [10.07, 2.616, 19.356], [7.282, 2.564, 16.313], [5.914, 1.488, 17.199], [4.807, 6.432, 16.639], [6.046, 4.539, 19.163], [6.595, 4.326, 24.593], [2.278, 3.048, 15.652], [8.178, 6.688, 18.442], [10.073, 6.134, 20.883], [6.561, 5.843, 20.829], [10.095, 4.325, 24.595], [0.565, 2.42, 17.465], [3.094, 4.326, 24.595], [8.454, 7.607, 17.512], [2.459, 10.047, 16.441], [1.812, 5.867, 18.623], [5.265, 4.686, 12.357], [9.945, 1.183, 16.348], [2.264, 7.952, 15.456], [5.932, 6.462, 14.772], [10.366, 9.395, 16.264], [8.046, 5.102, 14.845], [6.566, 9.103, 16.794], [2.37, 9.343, 15.289], [6.991, 5.783, 14.777], [3.047, 4.187, 15.694], [2.222, 6.272, 11.52], [2.829, 9.526, 17.612], [0.99, 7.407, 15.588], [3.836, 4.533, 14.623], [2.263, 4.76, 18.035], [1.208, 7.108, 11.697], [4.335, 1.825, 15.968], [9.191, 10.429, 14.473], [3.245, 0.682, 20.826], [9.816, 0.03, 15.712], [1.001, 0.878, 19.042], [0.052, 1.414, 19.855], [7.815, 8.887, 17.503], [3.022, 1.891, 15.965], [10.394, 8.05, 16.079], [6.247, 5.017, 17.076], [2.138, 0.93, 16.384]]}, "structure_after_r2SCAN": {"cell_angstrom": [10.5, 10.5, 30.0], "elements": "O Si O O O O Si O O O Si O O Si O O Si Si Si O O Si O O O Si Si O Si O O O Si O O Si Si O O Si O Si O Si O O O O Si Si O O Si O O Si O O Si O O O O O O O Si O O O Si O O O Hf O O O O O Hf O O Hf O O Hf O O O Hf O O O Hf O O O Hf O Hf O O O O O O O O O O O Hf O O Hf Hf Hf O O Hf O O Hf Hf Hf Hf Hf Hf Hf O O O Hf Hf Hf O O O O O O Hf O B B O O O B O O O B O B B B O O O B O O O O B O B O B B O O", "tags": "010010001011001101110100101100110100100110001000000100100001011101101111112212221112112212212112212111222112122222112122222121222111111121111212111111111111111111111111111111", "positions_angstrom": [[7.891, 5.193, 6.544], [9.287, 1.899, 10.736], [6.822, 0.282, 8.273], [1.609, 0.13, 8.224], [1.887, 1.647, 10.471], [0.536, 1.276, 6.102], [8.693, 3.921, 7.208], [8.406, 7.182, 8.245], [2.441, 9.226, 11.076], [0.491, 7.145, 8.137], [8.896, 4.669, 10.318], [7.823, 1.848, 10.054], [2.058, 3.404, 5.594], [9.74, 7.282, 9.184], [9.624, 6.109, 10.298], [6.956, 8.952, 10.228], [4.563, 2.6, 8.482], [0.876, 8.663, 11.298], [3.774, 4.553, 12.993], [7.391, 4.76, 10.861], [5.439, 8.671, 7.977], [9.224, 10.165, 12.959], [3.94, 5.146, 5.455], [1.858, 6.798, 5.864], [3.214, 4.984, 16.677], [4.308, 0.776, 6.154], [6.143, 5.64, 11.303], [0.086, 9.414, 12.447], [6.03, 9.64, 9.127], [7.02, 7.79, 6.071], [5.078, 9.019, 12.118], [3.835, 0.85, 11.954], [7.302, 1.797, 8.54], [10.294, 8.582, 10.03], [4.41, 7.724, 5.709], [0.564, 7.515, 6.541], [6.646, 8.627, 11.821], [9.622, 7.086, 5.913], [4.414, 2.258, 5.405], [3.214, 2.145, 11.239], [9.252, 1.024, 12.049], [1.221, 1.483, 9.026], [6.127, 2.892, 8.58], [3.434, 6.524, 6.191], [2.83, 5.815, 12.628], [3.928, 3.719, 7.528], [5.436, 10.142, 5.796], [4.317, 1.161, 7.745], [8.194, 6.815, 6.664], [3.628, 3.622, 5.939], [8.135, 2.38, 7.256], [3.592, 7.153, 15.162], [0.884, 2.815, 6.523], [3.536, 6.479, 7.801], [10.166, 1.384, 9.45], [1.424, 10.497, 6.602], [8.848, 4.271, 8.768], [2.868, 0.084, 5.866], [5.616, 8.594, 6.36], [9.666, 3.461, 11.067], [0.703, 9.109, 6.283], [6.688, 7.013, 11.894], [3.002, 3.292, 12.312], [4.659, 10.116, 9.862], [10.112, 3.799, 6.434], [4.048, 2.775, 9.982], [3.828, 6.103, 9.294], [1.507, 2.741, 8.039], [5.28, 6.016, 9.865], [7.84, 9.327, 12.623], [3.945, 9.872, 11.316], [2.596, 6.05, 10.24], [0.891, 8.49, 19.365], [6.699, 10.328, 16.03], [10.113, 0.374, 22.824], [8.366, 9.758, 22.538], [9.822, 0.744, 20.626], [6.614, 9.436, 24.349], [8.364, 7.034, 22.345], [8.361, 1.784, 22.338], [8.425, 4.369, 16.868], [6.362, 3.075, 20.508], [2.262, 3.57, 18.316], [4.862, 8.288, 23.926], [3.195, 5.761, 20.752], [7.84, 1.24, 18.551], [1.362, 8.29, 23.93], [1.362, 4.511, 22.54], [6.009, 8.082, 16.503], [4.862, 9.758, 22.535], [8.362, 3.035, 23.924], [10.344, 4.037, 16.853], [8.363, 4.509, 22.538], [3.22, 8.303, 20.291], [8.334, 6.914, 20.198], [3.114, 1.743, 24.294], [3.117, 6.994, 24.302], [6.759, 0.547, 20.758], [6.613, 5.623, 22.829], [9.662, 7.397, 16.288], [7.403, 9.814, 19.283], [6.365, 8.22, 19.826], [4.86, 4.51, 22.539], [6.609, 6.995, 24.297], [6.612, 1.743, 24.292], [8.012, 4.049, 18.86], [5.108, 2.767, 18.377], [4.859, 7.035, 22.342], [5.479, 0.198, 18.55], [4.86, 1.784, 22.338], [10.109, 1.742, 24.297], [1.362, 9.759, 22.537], [3.112, 0.374, 22.823], [1.359, 7.037, 22.348], [8.873, 8.72, 19.94], [8.231, 2.319, 20.189], [8.364, 8.287, 23.928], [1.472, 6.802, 20.169], [3.111, 9.436, 24.35], [1.359, 1.786, 22.34], [4.861, 3.035, 23.924], [10.114, 9.434, 24.353], [10.11, 6.992, 24.306], [4.755, 7.112, 20.3], [10.112, 5.625, 22.832], [2.356, 9.738, 19.23], [1.361, 3.037, 23.926], [6.614, 0.372, 22.822], [3.111, 5.625, 22.831], [5.025, 1.494, 20.07], [4.791, 6.147, 18.505], [10.172, 2.601, 19.279], [7.62, 2.717, 16.302], [6.235, 1.516, 17.014], [4.973, 6.448, 16.478], [6.046, 4.473, 18.981], [6.612, 4.183, 24.352], [2.485, 2.922, 15.713], [8.414, 6.6, 18.08], [10.102, 6.019, 20.63], [6.537, 5.77, 20.608], [10.112, 4.182, 24.354], [0.806, 2.487, 17.461], [3.11, 4.183, 24.354], [8.729, 7.625, 17.267], [2.849, 9.925, 16.339], [1.846, 5.952, 18.38], [5.167, 4.749, 12.183], [10.397, 1.319, 16.082], [2.573, 7.995, 15.175], [6.035, 6.205, 14.508], [10.746, 9.5, 16.147], [8.325, 5.239, 14.87], [6.863, 9.108, 16.521], [2.782, 9.388, 15.086], [7.166, 5.699, 14.71], [3.181, 4.106, 15.663], [2.185, 6.326, 11.601], [3.027, 9.172, 17.432], [1.26, 7.536, 15.26], [3.937, 4.399, 14.547], [2.382, 4.839, 17.915], [1.145, 7.138, 11.744], [4.659, 1.869, 15.709], [9.325, 10.415, 14.495], [3.312, 0.562, 20.536], [10.167, 0.117, 15.613], [1.061, 0.83, 18.885], [0.089, 1.341, 19.698], [8.064, 8.881, 17.303], [3.364, 1.817, 15.93], [10.722, 8.159, 15.883], [6.365, 5.025, 16.932], [2.651, 0.803, 16.502]]}, "run_times": ["melt and quench of 2 cells with the learned potential PET-MAD, 64 runs (174 atoms): 2,327 to 4,877 s each on 4 vCPUs (AMD EPYC, Intel Xeon).", "r²SCAN relaxation, 128 runs (174 atoms): 106 to 581 s each on 16 vCPUs (AMD EPYC, Intel Xeon).", "HSE06 single point, 4 runs (174 atoms): 406 to 969 s each on 16 vCPUs (AMD EPYC, Intel Xeon)."]}